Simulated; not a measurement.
{"formula": "Li2SnS3", "space_group": "C2/c", "property": "orbital make-up of the electronic states", "method": {"name": "r²SCAN, with Löwdin's projections of the states", "program": "our DFT code", "known_error": "In our tests on 61 crystals, our DFT code and VASP agreed within 0.05 eV on a centre and 1 point on a share nine times in ten, but another choice of orbitals often changes a share by 10 to 60% of itself, and typically moves a centre by 0.1 eV, or by 0.3 for an early metal's d and 0.7 for a metal's p."}, "notes": ["Our DFT code projects the states on free atoms' orbitals, made orthogonal by Löwdin's method, and our own script averages over energy, so counts and shares are approximate.", "A shell's centre is the mean energy of the middle 80% of its filled states, over all its element's atoms, and its marks are the means around their 10% and 90% points. Its count includes its share of the bonds, so a formally empty shell has one too.", "Energies are from the valence-band top, and states are counted down to −17 eV. A shell may have gaps between its marks, so its centre is a mean and needn't be a level. Weight in a distant band can pull a mark far out, and the centre too.", "The shares of the highest filled and the lowest empty state are means over any states that are degenerate with them. Those within 0.3 eV can differ, since a flatter band nearby can outweigh that state.", "The rest of the states lies in shells that aren't named, such as most elements' outer s, or in no orbital, as between the atoms. Most metals' empty p shells aren't projected on, so their neighbours' counts and shares take in part of that weight.", "These states are calculated without spin–orbit coupling, which would split Sn 5p.", "The remaining notes are on the crystal's structure and ground state.", "The crystal lies 8 meV per atom above another structure of this formula, one built by analogy with a form of Li₂SnSe₃, in space group Cc.", "A real form can lie above another if it is made at high pressure or temperature. DFT can also misrank two forms, as r²SCAN puts rutile above anatase, and hcp Co above bcc.", "The gap in r²SCAN is typically 20 to 30% too narrow, by our tests."], "structure": {"cell": {"a": 6.42, "b": 11.128, "c": 12.447, "beta": 99.88}, "sites": [["Li", "4c", 0.25, 0.25, 0], ["Li", "4e", 0, 0.5827, 0.25], ["Li", "8f", 0.2432, 0.0852, 0.5], ["Sn", "4e", 0, 0.2501, 0.25], ["Sn", "4e", 0, 0.9165, 0.25], ["S", "8f", 0.1119, 0.0828, 0.1306], ["S", "8f", 0.1346, 0.4079, 0.1287], ["S", "8f", 0.1351, 0.2424, 0.6305]], "relaxed_in": "r²SCAN", "starting_structure": "a measured one from the Crystallography Open Database"}, "values": {"filled_shells": {"Sn 5s": {"electrons_per_atom": 1.1, "centre_eV": -7.58, "lower_mark_eV": -13.2, "upper_mark_eV": -5.4}, "Sn 5p": {"electrons_per_atom": 2.0, "centre_eV": null, "lower_mark_eV": null, "upper_mark_eV": -1.9}, "S 3p": {"electrons_per_atom": 4.9, "centre_eV": -1.77, "lower_mark_eV": -4.5, "upper_mark_eV": -0.3}}, "shares_within_0.3_eV_of_the_valence_band_top_percent": {"S 3p": 98, "the rest": 2}, "shares_within_0.3_eV_of_the_conduction_band_bottom_percent": {"S 3p": 48, "Sn 5s": 37, "Sn 5p": 1, "the rest": 15}, "shares_of_the_highest_filled_state_percent": {"S 3p": 99, "the rest": 1}, "shares_of_the_lowest_empty_state_percent": {"S 3p": 44, "Sn 5s": 37, "Sn 5p": 1, "the rest": 18}}, "ground_state": {"method": "r²SCAN", "program": "our DFT code", "energy_above_hull_meV_per_atom": 8, "magnetic_order": "none"}, "notes_on_the_results": {"notes": ["Part of Sn 5p lies far down, among the s bands, which pull its lower mark down to −12.2 eV, and can pull its centre too, which comes out at −5.77 eV, so neither is given as a value."]}, "run_times": {"this_property": ["Our DFT code, r²SCAN single point with density of states (24 atoms, 75 k-points, 500-point k-mesh for the density of states): 41 s on 16 vCPUs (AMD EPYC)."]}}